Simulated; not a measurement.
{"title": "Si₂H₆(g) + H* → SiH₃* + SiH₄(g), at a surface Ge atom next to Ge on H-covered Si(001)-2×1", "sort": "exchange with a surface group", "process": "epitaxy on Si from the vapour, or its doping, pretreatment or contamination", "equation": "Si₂H₆(g) + H* → SiH₃* + SiH₄(g)", "surface": "H-covered Si(001)-2×1: rows of dimers, eight to a cell. Each dangling bond bears H. The site is the two atoms of one dimer (Ge and Ge), which each bear H. The step takes place at the first of those two atoms. In the equation, * marks a group on the surface.", "molecules": ["disilane"], "series": [{"series": "exchange with a surface group, as the reaction changes (crystal: Si; face: (001)-2×1; cover of the other sites: H; at a surface Ge atom next to Ge)", "what_changes": "the reaction", "here": "Si₂H₆(g) + H* → SiH₃* + SiH₄(g)"}, {"series": "exchange with a surface group, as the site's atoms change (reaction: Si₂H₆(g) + H* → SiH₃* + SiH₄(g); crystal: Si; face: (001)-2×1; cover of the other sites: H)", "what_changes": "the site's atoms", "here": "at a surface Ge atom next to Ge"}], "method": {"slab": "The slab has 7 atomic layers, and was built at the bulk's r²SCAN+rVV10 lattice constants. Its lowest two layers are held, as is the underside's ending of H. The top's reconstruction and cover were chosen, and weren't tested against others. For this record DFT relaxed all but the 64 held atoms of the slab's 160 (Ge₂Si₁₁₀H₄₈), in a periodic cell of 15.37 by 15.37 Å at 90° (2.36 nm²) that is 27.5 Å high.", "dft": "Plane-wave PAW DFT in our DFT code, with a cutoff of 510 eV (around which the plane waves fade out), the single k-point (0.25, 0.25), Gaussian smearing of 0.02 eV and a dipole correction. Each gas is one molecule in a box, at the same cutoff. Structures were converged on r²SCAN+rVV10's own forces, to 0.03 eV/Å unless a doubt says otherwise, by our optimiser, in which a learned potential only chooses the next point. Each energy is then a single point with a search for lower electronic states, magnetic ones included. The values in HSE06-D3(BJ), rev-vdW-DF2, RPBE and ωB97M-V are such single points on r²SCAN+rVV10's structures, and not those methods' own minima or saddles. RPBE has no dispersion term, so can put a state that dispersion binds, as it does a large adsorbed molecule, far too high.", "search": "Paths were searched with the potential PET-MAD (PET-MAD-S 1.6, learned from r²SCAN without spin), with D3(BJ) added. From 2 choices of reacting atoms it relaxed 112 poses with the bonds half made, tried to climb from 20 of them to saddles, and drove the bonds from 10 other starts, and found 7 paths, repeats included. The choices were of these sorts: the two bonds swap partners; the molecule's Si atom gives one of its own H atoms to the leaving group, and takes the surface's. 3 of the lowest paths were then tried in DFT. The record gives one that runs downhill from the gas if there is one, and otherwise the lowest, preferring those without side reactions. Each saddle has a negative curvature in DFT, and was followed down on both sides. A lower path, or another reaction altogether, may exist. Any barrier between the gas and the path's start wasn't searched for in DFT.", "clusters": "A value “on a cluster” is the slab's in ωB97M-V, plus the named method's less ωB97M-V's on H16Ge2Si4, which is cut from each structure around the reacting atoms, with H on its 8 cut bonds. A gas is its own cluster. Those runs are our DFT code's, all-electron and scalar-relativistic, with the functionals in x2c-TZVPPall with added diffuse functions, and with no counterpoise correction. CCSD(T) is on restricted Hartree–Fock orbitals, with a frozen core and frozen natural orbitals, in x2c-TZVPPall, and MP2 adds the step to x2c-QZVPPall with diffuse functions, without extrapolating. Whatever the cluster leaves out, such as most of a molecule's binding by dispersion, stays the hybrid's. As a test of the cut, the change from r²SCAN+rVV10 to ωB97M-V in the barrier differs by 0.02 eV between cluster and slab, or 1% of that value.", "zero_point_terms": "They are harmonic, from the vibrations of 14 atoms at and around the reacting bonds, with all the others held. Each is for r²SCAN+rVV10's own states, and needn't suit a method whose value is between others.", "warnings": "The optimiser's points go through the program's interface for dynamics, which can warn of a trajectory's energy whenever the search jumps to an unrelated structure. A real change of electronic state at a given structure shows against its single point, and is then listed as a doubt."}, "known_errors": ["This sort of step hasn't been checked against measurements. Where 17 of our saddles' energies from the gas were set against experiments, mostly for small molecules on silicon and metals, r²SCAN+rVV10 was off by 0.38 eV on average (70% of their mean size), and too low in 16. On the same structures the error was 0.30 eV (55%) in rev-vdW-DF2, 0.28 eV (51%) in RPBE.", "In 94 random steps of this kind, a second search with two to four times the tries found a path more than 0.1 eV lower, or one with no barrier, in 6, where barriers averaged 1.0 eV. Six slower ones hadn't ended, and neither search can find a mechanism that wasn't among its routes.", "On our structures, mostly of non-metals, VASP's single points repeated 133 of r²SCAN+rVV10's barriers to 0.008 eV on average (1% of their mean size), and 159 reaction energies to 0.012 eV (1%). A finer k-mesh moved such values by under 0.01 eV on average (under 1%), and by 0.17 eV at most.", "Energies are electronic ones, extrapolated to no smearing, with no zero-point, thermal or entropy terms and no spin–orbit coupling. They hold for this slab and coverage, and the slab's size wasn't varied for this case."], "reacting_bonds": {"site_and_mechanism": "the two bonds swap partners", "bonds_to_form": ["Si161–Ge11", "Si162–H159"], "bonds_to_break": ["Si161–Si162", "Ge11–H159"]}, "outcome": "One saddle was found on the path.", "values": [{"quantity": "barrier", "definition": "The energy of the saddle less that of the path's start.", "eV": {"r²SCAN+rVV10": 2.22, "CCSD(T) on a cluster": 2.55, "HSE06-D3(BJ)": 2.24, "rev-vdW-DF2": 2.05, "RPBE": 2.11, "ωB97M-V": 2.58}, "agreement": "The slab's 4 methods with dispersion span 0.53 eV, or 24% of r²SCAN+rVV10's value.", "zero_point_term_to_add_eV": {"r²SCAN+rVV10": -0.05}}, {"quantity": "saddle's energy from the gas", "definition": "The energy of the saddle less that of the reactants apart. It's negative where the saddle lies below the gas's level.", "eV": {"r²SCAN+rVV10": 1.89, "CCSD(T) on a cluster": 2.08, "HSE06-D3(BJ)": 1.72, "rev-vdW-DF2": 1.72, "RPBE": 2.5, "ωB97M-V": 2.09}, "agreement": "The slab's 4 methods with dispersion agree on the sign, and span 0.37 eV, or 20% of r²SCAN+rVV10's value. RPBE, without dispersion, has the same sign as r²SCAN+rVV10.", "zero_point_term_to_add_eV": {"r²SCAN+rVV10": -0.01}}, {"quantity": "reverse barrier", "definition": "The energy of the saddle less that of the path's end.", "eV": {"r²SCAN+rVV10": 2.5, "CCSD(T) on a cluster": 2.85, "HSE06-D3(BJ)": 2.53, "rev-vdW-DF2": 2.37, "RPBE": 2.55, "ωB97M-V": 2.85}, "agreement": "The slab's 4 methods with dispersion span 0.48 eV, or 19% of r²SCAN+rVV10's value.", "zero_point_term_to_add_eV": {"r²SCAN+rVV10": -0.04}}, {"quantity": "largest rise", "definition": "Each method's own largest rise from one state to a later one, between the reactants and the products, among the states that it calculated. In r²SCAN+rVV10 it's from the path's start to the saddle.", "eV": {"r²SCAN+rVV10": 2.22, "CCSD(T) on a cluster": 2.55, "HSE06-D3(BJ)": 2.24, "rev-vdW-DF2": 2.05, "RPBE": 2.5, "ωB97M-V": 2.58}, "agreement": "The slab's 4 methods with dispersion span 0.53 eV, or 24% of r²SCAN+rVV10's value.", "zero_point_term_to_add_eV": {"r²SCAN+rVV10": -0.05}}, {"quantity": "adsorption energy", "definition": "The energy of the path's start less that of the reactants apart. It's negative where the gas binds, before it reacts. Only places near the reacting sites were searched.", "eV": {"r²SCAN+rVV10": -0.33, "CCSD(T) on a cluster": -0.47, "HSE06-D3(BJ)": -0.52, "rev-vdW-DF2": -0.34, "RPBE": 0.4, "ωB97M-V": -0.48}, "agreement": "The slab's 4 methods with dispersion agree on the sign, and span 0.19 eV, or 58% of r²SCAN+rVV10's value. RPBE, without dispersion, has the opposite sign to r²SCAN+rVV10.", "zero_point_term_to_add_eV": {"r²SCAN+rVV10": 0.04}}, {"quantity": "reaction energy", "definition": "The energy of the products apart less that of the reactants apart. It's negative where the step releases energy. The surface after was relaxed from this path's end, and may not be in its lowest form.", "eV": {"r²SCAN+rVV10": -0.41, "CCSD(T) on a cluster": -0.49, "HSE06-D3(BJ)": -0.5, "rev-vdW-DF2": -0.44, "RPBE": -0.22, "ωB97M-V": -0.48}, "agreement": "The slab's 4 methods with dispersion agree on the sign, and span 0.09 eV, or 22% of r²SCAN+rVV10's value. RPBE, without dispersion, has the same sign as r²SCAN+rVV10.", "zero_point_term_to_add_eV": {"r²SCAN+rVV10": 0.0}}, {"quantity": "reaction energy before anything leaves", "definition": "The energy of the path's end less that of the reactants apart.", "eV": {"r²SCAN+rVV10": -0.61, "CCSD(T) on a cluster": -0.76, "HSE06-D3(BJ)": -0.81, "rev-vdW-DF2": -0.66, "RPBE": -0.04, "ωB97M-V": -0.76}, "agreement": "The slab's 4 methods with dispersion agree on the sign, and span 0.20 eV, or 33% of r²SCAN+rVV10's value. RPBE, without dispersion, has the same sign as r²SCAN+rVV10.", "zero_point_term_to_add_eV": {"r²SCAN+rVV10": 0.04}}, {"quantity": "desorption energy of what leaves", "definition": "The energy of the products apart less that of the path's end. It includes the surface's relaxation afterwards, and no barrier to it was searched for.", "eV": {"r²SCAN+rVV10": 0.2, "CCSD(T) on a cluster": 0.28, "HSE06-D3(BJ)": 0.31, "rev-vdW-DF2": 0.22, "RPBE": -0.18, "ωB97M-V": 0.28}, "agreement": "The slab's 4 methods with dispersion agree on the sign, and span 0.11 eV, or 55% of r²SCAN+rVV10's value. RPBE, without dispersion, has the opposite sign to r²SCAN+rVV10.", "zero_point_term_to_add_eV": {"r²SCAN+rVV10": -0.04}}], "rate_constants": {"about": "log₁₀ of rates in s⁻¹ over one saddle at one site, by harmonic transition-state theory. Each takes its method's energies, and r²SCAN+rVV10's quantum vibrations of the atoms that the zero-point terms cover, with those under 50 cm⁻¹ raised to that. The spread is that of the methods with dispersion. It isn't the whole error, since tunnelling, other paths, anharmonic motion and the other atoms' entropy are left out. None is given where a barrier is too low for the theory, or from a molecule that the method binds by under 3kT. They haven't been checked against measurements, and aren't rates of growth or etching.", "tables": [{"of": "From the gas over the saddle. It's for a free site and an ideal gas at 1 Torr, and holds while adsorbed molecules mostly desorb again. None is given where they would mostly fill the site.", "rates": [{"celsius": 400, "log10_per_second": {"r²SCAN+rVV10": -11.7, "CCSD(T) on a cluster": -13.1, "HSE06-D3(BJ)": -10.4, "rev-vdW-DF2": -10.4, "RPBE": -16.3, "ωB97M-V": -13.2}, "spread_in_decades": 2.8}, {"celsius": 600, "log10_per_second": {"r²SCAN+rVV10": -8.2, "CCSD(T) on a cluster": -9.4, "HSE06-D3(BJ)": -7.3, "rev-vdW-DF2": -7.2, "RPBE": -11.8, "ωB97M-V": -9.4}, "spread_in_decades": 2.2}, {"celsius": 800, "log10_per_second": {"r²SCAN+rVV10": -6.0, "CCSD(T) on a cluster": -7.0, "HSE06-D3(BJ)": -5.3, "rev-vdW-DF2": -5.2, "RPBE": -8.9, "ωB97M-V": -7.0}, "spread_in_decades": 1.8}, {"celsius": 1000, "log10_per_second": {"r²SCAN+rVV10": -4.5, "CCSD(T) on a cluster": -5.3, "HSE06-D3(BJ)": -3.8, "rev-vdW-DF2": -3.8, "RPBE": -6.9, "ωB97M-V": -5.3}, "spread_in_decades": 1.5}]}, {"of": "From the path's start over the saddle. The molecule can desorb instead, so this doesn't rank gases by how readily they react.", "rates": [{"celsius": 400, "log10_per_second": {"r²SCAN+rVV10": -3.2, "CCSD(T) on a cluster": -5.7, "HSE06-D3(BJ)": -3.4, "rev-vdW-DF2": -2.0, "RPBE": null, "ωB97M-V": -5.9}, "spread_in_decades": 3.9}, {"celsius": 600, "log10_per_second": {"r²SCAN+rVV10": 0.6, "CCSD(T) on a cluster": -1.3, "HSE06-D3(BJ)": 0.5, "rev-vdW-DF2": 1.6, "RPBE": null, "ωB97M-V": -1.5}, "spread_in_decades": 3.1}, {"celsius": 800, "log10_per_second": {"r²SCAN+rVV10": 3.0, "CCSD(T) on a cluster": 1.4, "HSE06-D3(BJ)": 2.9, "rev-vdW-DF2": 3.7, "RPBE": null, "ωB97M-V": 1.3}, "spread_in_decades": 2.4}, {"celsius": 1000, "log10_per_second": {"r²SCAN+rVV10": null, "CCSD(T) on a cluster": 3.3, "HSE06-D3(BJ)": 4.5, "rev-vdW-DF2": null, "RPBE": null, "ωB97M-V": 3.2}}]}, {"of": "Backwards from the path's end over the saddle. The molecule can desorb instead, so this doesn't rank gases by how readily they react.", "rates": [{"celsius": 400, "log10_per_second": {"r²SCAN+rVV10": null, "CCSD(T) on a cluster": -9.1, "HSE06-D3(BJ)": -6.8, "rev-vdW-DF2": -5.6, "RPBE": null, "ωB97M-V": -9.2}}, {"celsius": 600, "log10_per_second": {"r²SCAN+rVV10": null, "CCSD(T) on a cluster": -4.3, "HSE06-D3(BJ)": -2.5, "rev-vdW-DF2": null, "RPBE": null, "ωB97M-V": -4.3}}]}]}, "states": {"about": "All of these are r²SCAN+rVV10's, unless a key names another method. An atom's number is its place in the cell, and a bonded neighbour is any atom within about 1.3 times the sum of the covalent radii, which at a saddle can be a mere contact. Energies count from the surface before the step, with any arriving gas far away. An imaginary wavenumber is from DFT's curvature along a direction that the optimiser's model gave, so its size is a lower limit. Stiff vibrations are the harmonic ones above 1300 cm⁻¹, of the atoms around the reacting bonds alone. Bader's charges are left out where their basins were doubtful, and on a slab with covalent bonds between like atoms, where their signs can mislead. Löwdin's are on another scale, and are too positive by the electrons that their orbitals miss, as their mean shows. A slab's gap and edges are those of the whole thin slab at its k-points, surface states and underside included, so they aren't the material's own. Those points omit Γ, so they can overstate even the slab's gap, and serve only to compare states. Where a molecule has no bound empty level, its LUMO is a state of its box. The dipole is the whole cell's, and is positive where its positive end is on top.", "in_order": [{"state": "the surface before the step", "is": "a minimum", "lengths_Å": {"Ge11–H159": 1.54}, "stiff_vibrations_per_cm": [2061, 2067], "bonded_neighbours_Å": {"Ge11": "H159 1.54, Si23 2.39, Si27 2.39, Ge12 2.49", "H159": "Ge11 1.54"}, "loewdin_charges_e": {"Ge11": 0.05, "H159": -0.01, "mean of all atoms": 0.04}, "gap_eV": {"r²SCAN+rVV10": 1.99, "HSE06-D3(BJ)": 2.44}, "band_edges_from_the_vacuum_eV": {"r²SCAN+rVV10": {"highest_filled": -5.37, "lowest_empty": -3.38}, "HSE06-D3(BJ)": {"highest_filled": -5.62, "lowest_empty": -3.17}}, "dipole_e_Å": 0.21}, {"state": "the arriving gas", "is": "a molecule of Si₂H₆", "lengths_Å": {"Si161–Si162": 2.34}, "stiff_vibrations_per_cm": [2209, 2214, 2215, 2216, 2224, 2225], "bonded_neighbours_Å": {"Si161": "H166 1.48, H167 1.48, H168 1.48, Si162 2.34", "Si162": "H165 1.48, H164 1.48, H163 1.48, Si161 2.34"}, "loewdin_charges_e": {"Si161": 0.4, "Si162": 0.4, "mean of all atoms": 0.05}, "homo_lumo_gap_eV": {"r²SCAN+rVV10": 7.19, "HSE06-D3(BJ)": 7.45}}, {"state": "the path's start", "is": "a minimum", "energy_eV": -0.33, "lengths_Å": {"Si161–Ge11": 3.99, "Si162–H159": 2.79, "Si161–Si162": 2.35, "Ge11–H159": 1.54}, "stiff_vibrations_per_cm": [2049, 2067, 2185, 2194, 2201, 2206, 2209, 2214], "bonded_neighbours_Å": {"Ge11": "H159 1.54, Si23 2.39, Si27 2.39, Ge12 2.48", "H159": "Ge11 1.54", "Si161": "H166 1.49, H168 1.49, H167 1.49, Si162 2.35", "Si162": "H164 1.49, H165 1.49, H163 1.49, Si161 2.35"}, "loewdin_charges_e": {"Ge11": 0.06, "H159": -0.04, "Si161": 0.37, "Si162": 0.37, "mean of all atoms": 0.04}, "gap_eV": {"r²SCAN+rVV10": 1.99, "HSE06-D3(BJ)": 2.44}, "dipole_e_Å": 0.19}, {"state": "the saddle", "is": "a saddle", "energy_eV": 1.89, "lengths_Å": {"Si161–Ge11": 2.98, "Si162–H159": 1.75, "Si161–Si162": 2.72, "Ge11–H159": 2.27}, "angles_deg": {"Si162–Si161–Ge11": 86, "H159–Ge11–Si161": 32, "Si161–Si162–H159": 34, "Ge11–H159–Si162": 152}, "imaginary_wavenumber_per_cm": 788, "stiff_vibrations_per_cm": [1789, 2042, 2088, 2219, 2233, 2268, 2273, 2280], "bonded_neighbours_Å": {"Ge11": "Si23 2.41, Si27 2.42, Si161 2.98, Ge12 2.53", "H159": "Si161 1.61, Si162 1.75", "Si161": "H168 1.47, H167 1.48, H166 1.50, H159 1.61, Si162 2.72, Ge11 2.98", "Si162": "H164 1.47, H163 1.48, H165 1.48, H159 1.75, Si161 2.72"}, "loewdin_charges_e": {"Ge11": -0.25, "H159": 0.0, "Si161": 0.66, "Si162": 0.57, "mean of all atoms": 0.04}, "gap_eV": {"r²SCAN+rVV10": 1.75, "HSE06-D3(BJ)": 2.13}, "dipole_e_Å": 0.72}, {"state": "the path's end", "is": "a minimum", "energy_eV": -0.61, "lengths_Å": {"Si161–Ge11": 2.37, "Si162–H159": 1.48, "Si161–Si162": 5.46, "Ge11–H159": 5.34}, "stiff_vibrations_per_cm": [2056, 2202, 2209, 2214, 2217, 2227, 2232, 2233], "bonded_neighbours_Å": {"Ge11": "Si161 2.37, Si27 2.40, Si23 2.40, Ge12 2.50", "H159": "Si162 1.48", "Si161": "H168 1.48, H167 1.49, H166 1.49, Ge11 2.37", "Si162": "H159 1.48, H164 1.48, H165 1.48, H163 1.49"}, "loewdin_charges_e": {"Ge11": -0.08, "H159": -0.08, "Si161": 0.44, "Si162": 0.53, "mean of all atoms": 0.04}, "gap_eV": {"r²SCAN+rVV10": 1.99, "HSE06-D3(BJ)": 2.44}, "dipole_e_Å": 0.22}, {"state": "the surface after the step", "is": "a minimum", "lengths_Å": {"Si161–Ge11": 2.37}, "stiff_vibrations_per_cm": [2056, 2204, 2216, 2220], "bonded_neighbours_Å": {"Ge11": "Si161 2.37, Si27 2.40, Si23 2.40, Ge12 2.50", "Si161": "H168 1.48, H166 1.49, H167 1.49, Ge11 2.37"}, "loewdin_charges_e": {"Ge11": -0.08, "Si161": 0.44, "mean of all atoms": 0.04}, "gap_eV": {"r²SCAN+rVV10": 1.99, "HSE06-D3(BJ)": 2.44}, "band_edges_from_the_vacuum_eV": {"r²SCAN+rVV10": {"highest_filled": -5.36, "lowest_empty": -3.37}, "HSE06-D3(BJ)": {"highest_filled": -5.61, "lowest_empty": -3.17}}, "dipole_e_Å": 0.22}, {"state": "the leaving gas", "is": "a molecule of SiH₄", "lengths_Å": {"Si162–H159": 1.48}, "stiff_vibrations_per_cm": [2238, 2242, 2243, 2244], "bonded_neighbours_Å": {"H159": "Si162 1.48", "Si162": "H163 1.48, H159 1.48, H164 1.48, H165 1.48"}, "loewdin_charges_e": {"H159": -0.08, "Si162": 0.56, "mean of all atoms": 0.05}, "homo_lumo_gap_eV": {"r²SCAN+rVV10": 8.81, "HSE06-D3(BJ)": 9.0}}]}, "structures": {"about": "Positions in Å of the reacting groups and the atoms that hold them, with the vacuum along +z. The slab is periodic in its plane, so two bonded atoms may be printed a cell apart. The minima and saddles are r²SCAN+rVV10's.", "the path's start": "Ge11 8.41 7.69 15.02; Ge12 10.89 7.69 15.01; Si23 7.80 5.74 13.78; Si27 7.80 9.64 13.78; H159 7.93 7.68 16.47; Si161 5.72 6.51 17.72; Si162 5.72 8.86 17.72; H163 5.74 9.39 16.33; H164 4.50 9.38 18.39; H165 6.92 9.38 18.42; H166 4.50 5.98 18.39; H167 5.74 5.98 16.33; H168 6.92 5.98 18.42", "the saddle": "Ge11 8.28 7.67 15.20; Ge12 10.80 7.68 15.05; Si23 7.80 5.79 13.76; Si27 7.80 9.58 13.79; H159 6.71 8.22 16.74; Si161 6.53 6.78 17.44; Si162 5.77 9.39 17.64; H163 5.77 10.23 16.43; H164 4.44 9.16 18.22; H165 6.78 9.81 18.64; H166 5.47 6.75 18.51; H167 6.03 5.91 16.36; H168 7.81 6.51 18.12", "the path's end": "Ge11 8.36 7.69 15.05; Ge12 10.85 7.69 15.02; Si23 7.79 5.75 13.77; Si27 7.80 9.63 13.76; H159 5.77 11.38 17.93; Si161 7.57 7.73 17.29; Si162 5.78 12.86 17.80; H163 5.77 13.24 16.37; H164 4.57 13.41 18.46; H165 6.99 13.40 18.45; H166 8.07 8.95 17.96; H167 6.08 7.73 17.31; H168 8.06 6.54 18.02"}, "run_times": ["relaxations with the learned potential PET-MAD and D3(BJ) (160 atoms): 35 s on 8 vCPUs (AMD EPYC).", "search for the step's paths with the learned potential PET-MAD and D3(BJ) (168 atoms): 3,793 s on 16 vCPUs (Intel Xeon).", "r²SCAN+rVV10 relaxation in our DFT code, with the learned potential PET-MAD choosing the steps, 5 runs (160 to 168 atoms): 54 to 93 s each on 16 vCPUs (AMD EPYC, Intel Xeon).", "r²SCAN+rVV10 single point in our DFT code, with a search for lower electronic states, 8 runs (160 to 168 atoms): 107 to 299 s each on 16 vCPUs (AMD EPYC, Intel Xeon).", "r²SCAN+rVV10 relaxation of a molecule in our DFT code, with the learned potential PET-MAD choosing the steps, 2 runs (5 to 8 atoms): 16 to 38 s each on 8 vCPUs (AMD EPYC, Intel Xeon).", "r²SCAN+rVV10 single point of a molecule in our DFT code, with a search for lower electronic states, 2 runs (5 to 8 atoms): 25 to 33 s each on 8 vCPUs (AMD EPYC, Intel Xeon).", "r²SCAN+rVV10 search for saddles and their ends in our DFT code, with the learned potential PET-MAD choosing the steps (168 atoms): 2,367 s on 16 vCPUs (Intel Xeon).", "rev-vdW-DF2 single point of a molecule in our DFT code, with a search for lower electronic states, 2 runs (5 to 8 atoms): 11 to 19 s each on 8 vCPUs (AMD EPYC, Intel Xeon).", "RPBE single point of a molecule in our DFT code, with a search for lower electronic states, 2 runs (5 to 8 atoms): 6 to 10 s each on 8 vCPUs (AMD EPYC, Intel Xeon).", "HSE06-D3(BJ) single point of a molecule in our DFT code, with a search for lower electronic states, 2 runs (5 to 8 atoms): 13 to 28 s each on 8 vCPUs (AMD EPYC, Intel Xeon).", "ωB97M-V single point of a molecule in our DFT code, with a search for lower electronic states, 2 runs (5 to 8 atoms): 54 to 87 s each on 8 vCPUs (AMD EPYC, Intel Xeon).", "rev-vdW-DF2 single point in our DFT code, with a search for lower electronic states (160 atoms): 64 s on 16 vCPUs (AMD EPYC).", "RPBE single point in our DFT code, with a search for lower electronic states (160 atoms): 91 s on 16 vCPUs (Intel Xeon).", "HSE06-D3(BJ) single point in our DFT code, with a search for lower electronic states (160 atoms): 25 s on one H200.", "ωB97M-V single point in our DFT code, with a search for lower electronic states (160 atoms): 73 s on one H200.", "rev-vdW-DF2 single points on 4 structures in our DFT code, with a search for lower electronic states (168 atoms): 544 s on 16 vCPUs (Intel Xeon).", "RPBE single points on 4 structures in our DFT code, with a search for lower electronic states (168 atoms): 291 s on 16 vCPUs (AMD EPYC).", "HSE06-D3(BJ) single points on 4 structures in our DFT code, with a search for lower electronic states (168 atoms): 85 s on one H200.", "ωB97M-V single points on 4 structures in our DFT code, with a search for lower electronic states (168 atoms): 278 s on one H200.", "r²SCAN+rVV10 force constants by finite differences in our DFT code, 5 runs (160 to 168 atoms): 383 to 1,742 s each on 16 vCPUs (AMD EPYC, Intel Xeon).", "r²SCAN+rVV10 force constants by finite differences in our DFT code, 2 runs (5 to 8 atoms): 80 to 87 s each on 8 vCPUs (AMD EPYC, Intel Xeon).", "single points of a molecule or a capped cluster in HSE06-D3(BJ), ωB97M-V, r²SCAN+rVV10, in a triple-zeta basis, in our DFT code, 7 runs (5 to 22 atoms): 5 to 22 s each on 8 vCPUs (AMD EPYC, Intel Xeon).", "CCSD(T) of a molecule or a capped cluster in a triple-zeta basis, with MP2 in a quadruple-zeta one, in our DFT code, 5 runs (14 to 22 atoms): 52 to 195 s each on 16 vCPUs (AMD EPYC, Intel Xeon).", "CCSD(T) of a molecule or a capped cluster in a triple-zeta basis, with MP2 in a quadruple-zeta one, in our DFT code, 2 runs (5 to 8 atoms): 6 to 7 s each on 8 vCPUs (AMD EPYC)."]}